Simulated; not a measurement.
{"formula": "La2YAu2", "space_group": "P4/mbm", "property": "plasma frequency and Fermi velocity", "method": {"name": "r²SCAN", "program": "The DFT code and BoltzTraP2 26.3.1", "known_error": "In our tests on 28 metals, its plasma frequencies missed the measured ones by 13% in the median and were mostly too high, most of all in the magnets Fe and FeSn, at 1.7 and 2.6 times the measured."}, "notes": ["BoltzTraP2 interpolated the bands from 200 irreducible k-points. The sums over the Fermi surface are at 300 K, without spin–orbit coupling. The plasma frequency is Drude's, unscreened. All electrons are taken to have one mean free path λ, which isn't calculated. Correlations that make electrons heavier are left out."], "structure": {"cell": {"a": 8.395, "c": 4.006}, "sites": [["La", "4g", 0.1658, 0.6658, 0], ["Y", "2b", 0, 0, 0.5], ["Au", "4h", 0.3677, 0.8677, 0.5]], "relaxed_in": "r²SCAN", "starting_structure": "a calculated one from the Alexandria database"}, "values": {"plasma_frequency_eV": 2.64, "rms_fermi_velocity_1e5_m_per_s": 2.72, "resistivity_times_mean_free_path_1e-16_ohm_m2": 21.0, "lowest_plasma_frequency_eV": 2.54, "highest_plasma_frequency_eV": 2.82, "resistivity_times_mean_free_path_along_best_axis_1e-16_ohm_m2": 17.3, "resistivity_times_mean_free_path_along_worst_axis_1e-16_ohm_m2": 23.6}, "ground_state": {"method": "r²SCAN", "program": "dft", "energy_above_hull_meV_per_atom": 38, "magnetic_order": "none"}, "notes_on_the_results": {"notes": ["The plasma frequency is 2.54 eV in the ab plane and 2.82 along c, with a root mean square of 2.64. On their own k-mesh, these sums have 1.02 states per eV and atom at the Fermi level.", "The resistivity times λ is 23.6 × 10⁻¹⁶ Ω m² in the ab plane and 17.3 along c, with a harmonic mean of 21.0."]}, "run_times": {"this_property": ["r²SCAN single point with band energies (10 atoms, 160 k-points, bands at 40 k-points): 22 s on 4 vCPUs (AMD EPYC).", "r²SCAN single point with band energies, 4 runs (10 atoms, 160 k-points): from 10 s (bands at 90 k-points) to 21 s (bands at 320 k-points) on 16 vCPUs (AMD EPYC), summing to 64 s.", "BoltzTraP2, band interpolation and Boltzmann transport, 3 runs (10 atoms, 9 bands): from 5 s (40 irreducible k-points) to 5 s (200 irreducible k-points) on 4 vCPUs (AMD EPYC), summing to 15 s.", "Together these used 20 vCPU-minutes."]}}